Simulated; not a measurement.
{"formula": "VNi6Ir", "space_group": "Amm2", "property": "plasma frequency and Fermi velocity", "method": {"name": "r²SCAN", "program": "The DFT code and BoltzTraP2 26.3.1", "known_error": "In our tests on 28 metals, its plasma frequencies missed the measured ones by 13% in the median and were mostly too high, most of all in the magnets Fe and FeSn, at 1.7 and 2.6 times the measured."}, "notes": ["BoltzTraP2 interpolated the bands from 910 irreducible k-points. The sums over the Fermi surface are at 300 K, without spin–orbit coupling. The plasma frequency is Drude's, unscreened. All electrons are taken to have one mean free path λ, which isn't calculated. Correlations that make electrons heavier are left out.", "These are the figures of the magnetic order that is given, and can change much with that order.", "The remaining notes are on the crystal's structure and ground state.", "r²SCAN can give a metal moments that are too large, or that the real one lacks, and can choose the wrong order."], "values": {"plasma_frequency_eV": 3.21, "rms_fermi_velocity_1e5_m_per_s": 2.24, "resistivity_times_mean_free_path_1e-16_ohm_m2": 13.1, "lowest_plasma_frequency_eV": 3.09, "highest_plasma_frequency_eV": 3.3, "resistivity_times_mean_free_path_along_best_axis_1e-16_ohm_m2": 12.5, "resistivity_times_mean_free_path_along_worst_axis_1e-16_ohm_m2": 13.9, "spin_polarisation_of_current_percent": 3}, "structure": {"cell": {"a": 3.509, "b": 7.246, "c": 7.106}, "sites": [["V", "2a", 0, 0, 0], ["Ni", "2a", 0, 0, 0.493], ["Ni", "2b", 0.5, 0, 0.25], ["Ni", "4d", 0, 0.2426, 0.2475], ["Ni", "4e", 0.5, 0.2461, 0.5022], ["Ir", "2b", 0.5, 0, 0.7562]], "relaxed_in": "r²SCAN", "starting_structure": "a calculated one from the Alexandria database"}, "ground_state": {"method": "r²SCAN", "program": "dft", "energy_above_hull_meV_per_atom": 37, "magnetic_order": "ferrimagnetic"}, "notes_on_the_results": {"notes": ["The plasma frequency is 3.30 eV along b, 3.23 along a and 3.09 along c, with a root mean square of 3.21.", "The resistivity times λ is 12.5 × 10⁻¹⁶ Ω m² along a, 13.1 along b and 13.9 along c, with a harmonic mean of 13.1.", "The mean plasma frequency is 2.30 eV for the majority spin and 2.24 eV for the minority spin, which add in squares. In these sums the two spins have 0.15 and 0.74 states per eV and atom, with root-mean-square velocities of 3.88 and 1.71 × 10⁵ m/s. With one relaxation time, the current's spin polarisation is 3%, in favour of the majority spin."]}, "run_times": {"this_property": ["r²SCAN single point with band energies, 6 runs (8 atoms, 1,008 k-points, spin-polarised): from 25 s (bands at 142 k-points) to 2.0 min (bands at 320 k-points) on 16 vCPUs, summing to 5.1 min.", "BoltzTraP2, band interpolation and Boltzmann transport, 3 runs (8 atoms, 17 bands): from 8 s (142 irreducible k-points) to 12 s (910 irreducible k-points) on 4 vCPUs (AMD EPYC), summing to 30 s.", "Together these used 83 vCPU-minutes."]}}